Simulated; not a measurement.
{"formula": "WMnCo", "space_group": "Imma", "property": "magnetic ground state among collinear orders", "method": {"name": "r²SCAN", "program": "dft", "known_error": "On metals of V to Ni other than oxides and halides in our tests, it told rightly whether a magnet has a net moment or is an antiferromagnet in 82 of 96, made strong magnets' net moments 14% too large on average, and gave moments to 13 of 22 that have no magnetic order. Its competing phases and elements may have used any of our builds. Put on one zero, their energies agreed within 0.13 meV per atom in nine of ten, but about one magnetic run in fifty ended in another state."}, "notes": ["The moments are spins alone, and a site's is that within a sphere whose radius is about 0.4 of its atom's shortest bond.", "The values with spin–orbit coupling rest on a further run, with no atom moved and the spins started along c. All the others leave it out.", "r²SCAN puts the magnetic metals Cr, Fe and Co too low in energy beside many of their compounds, so one that has been made can seem unstable, most of all where that element is among its competing phases.", "Plain r²SCAN's moments in the antiferromagnetic metals that we tested were about right where the measured ones are large, but 1 to 2 μB too high where those are about 2 μB or less. Plain r²SCAN also gives moments, small or large, to many metals that have no magnetic order."], "caution": "Some of these results are doubtful; see the notes after them.", "structure": {"cell": {"a": 4.673, "b": 4.79, "c": 6.683}, "sites": [["W", "4e", 0, 0.25, 0.6281], ["Mn", "4c", 0.25, 0.25, 0.25], ["Co", "4a", 0, 0, 0]], "relaxed_in": "r²SCAN", "starting_structure": "a calculated one from the Alexandria database"}, "values": {"magnetic_order": "antiferromagnetic", "kind_of_order_is_decided_in_this_method": true, "net_moment_μB_per_formula_unit": 0.0, "site_moments_μB": {"Mn": [2.64, -2.64]}, "with_spin_orbit": {"sizes_of_spin_moments_μB": {"Mn": 2.64}}, "without_it_on_the_same_k_points": {"sizes_of_spin_moments_μB": {"Mn": 2.64}}, "list_of_orders": [{"order": "the ground state's order (spins opposed in all of the Mn–Mn pairs at 2.42 Å)", "energy_meV_per_magnetic_atom": -77}, {"order": "parallel spins (1.4 μB on Co)", "energy_meV_per_magnetic_atom": 0}, {"order": "spins opposed in 1/4 of the Co–Mn pairs at 2.37 Å, half of the Co–Co pairs at 2.38 Å and none of the Mn–Mn pairs at 2.42 Å (1.3 μB on Co)", "energy_meV_per_magnetic_atom": 53}]}, "ground_state": {"method": "r²SCAN", "program": "dft", "energy_above_hull_meV_per_atom": 188}, "notes_on_the_results": {"notes": ["By their coarse meshes of k-points, the list's energies can be several meV off.", "The crystal's relaxation began in space group Ima2 with 6 atoms in the primitive cell, and ended within 0.03 Å of the higher symmetry of space group Imma.", "Spins are opposed in all of the Mn–Mn pairs at 2.34 Å. The spins form alternating (101) layers, 1.9 Å apart.", "This is the lowest state found from 18 collinear starts. The list's distances and energies, per Mn, are from rougher runs with fewer k-points, on the structure relaxed from parallel spins. With the two compared states relaxed and with the full k-points, this state lies 130 meV per Mn below parallel spins. The list leaves out further states, from +90 up."]}}